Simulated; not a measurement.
{"conductor": "AuAl2 (fluorite)", "space_group": "Fm-3m (225)", "shape": "a free-standing (111) film with both faces ending in Al that, as cut, lies 0.87 Å above the next layer, of Au", "atoms_in_the_bare_cut's_repeat": "Al10Au5", "nominal_thickness_nm_at_r²SCAN's_lattice": 1.73, "series": ["The (111) films of AuAl2 (fluorite) with both faces ending in Al that, as cut, lies 0.87 Å above the next layer, of Au", "Conductors' bare films of about 1.8 nm in thickness"], "about": "The ballistic conductance counts the channels that are open along the current, with the atoms at rest. It's the most that this perfect periodic structure could pass, with ideal contacts, and isn't a resistivity: a real line conducts far less once it's longer than a mean free path, and roughness can scatter its surface's states most.", "method": "Plane-wave PAW DFT in VASP, in r²SCAN, PBEsol, RPBE and PBEsol+SOC, at 450 eV, with the datasets Al and Au, about 15 Å of vacuum and no dipole correction. The structure is r²SCAN's, and in PBEsol and RPBE it's scaled evenly to that method's own bulk volume, without being relaxed again. PBEsol+SOC adds spin–orbit coupling to PBEsol's converged potential, without further self-consistency. The self-consistent run, which gives the work function, has a Gaussian smearing of 0.06 eV, and k-points that span 60 Å or more. In its fixed potential we took the bands and their slopes at 358 k-points in r²SCAN, on a mesh that is 2 times as fine near the Fermi level. Our own script then continued each level linearly across its cell of that mesh, found the chemical potential at 300 K, and averaged the number of open channels over the electrons' energies. The bulk's values are calculated likewise, along the same direction. The nominal thickness is that of a layer that holds the conductor's atoms at the bulk's mean volume for an atom. The excess energy is at 0 K, over as much of the bulk crystal as its atoms make. 1 fΩ m² is 10⁻¹⁵ Ω m², and one quantum is 77.5 µS.", "structure_found_by": "It's a flat cut through the crystal. It keeps r²SCAN's bulk lattice along its plane, in the shortest repeat. PBEsol relaxed all its atoms, both as cut and from a shaken start with no symmetry. The shaken one ended no lower, to within 6 meV, so r²SCAN then relaxed the other. Longer repeats and other packings weren't searched, so it needn't be the lowest form, and a real film might reconstruct or break up. r²SCAN's relaxation has 0.1 eV of smearing, and k-points that span 40 Å or more. With those it also tried a start with parallel moments and one with mixed signs. No moment of 0.1 μB stayed that lowers the cell by 3 meV, so the final runs start with no spin.", "tests": "Our sums gave free electrons' exact conductance within 1% in one, two and three dimensions, but they can miscount at a node or a small gap, usually upwards, unless the mesh there is very fine. Several metals' bulk conductances are within about 1% of those that a second code, our DFT code, gave by another method, and CoSi's and CuAl2's within 3%. A finer mesh moved most tested bulks' by at most about 1%. In seven films, of Cu, Ru, Mo, NiAl, MoP, CoSi and NbAs, a cutoff of 600 eV, 5 Å more vacuum, denser k-points or a finer mesh for the bands moved r²SCAN's conductance by at most 1.1%, its excess energy by 0.4% and its work function by 0.03 eV (0.7%). ", "lab_check": "The conductance hasn't been checked against measurements. The work functions missed our check, on 24 clean faces of ten elements, in films of 1.5 nm or more, against Derry, Kern and Worth's recommended values (as arXiv:1902.07811 quotes them). On average r²SCAN's were 0.28 eV (5.9%) off, PBEsol's 0.20 eV (4.2%) and RPBE's 0.41 eV (8.7%), mostly too low, where our mark was 5%. Their changes between faces were 38 to 43% off, against a mark of 35%, though about 89% had the right sign.", "results": {"r²SCAN": {"ballistic_conductance_along": {"[10-1]": {"in_quanta_of_2e2_over_h_per_nm_of_width": 13.5, "per_area_of_the_cross_section_per_fOhm_m2": 0.604, "the_bulk's_per_fOhm_m2": 0.712, "over_the_bulk's": 0.848, "quanta_with_the_chemical_potential_shifted_by_eV": {"-0.2": 13.6, "-0.1": 14.1, "+0.1": 13.6, "+0.2": 12.6}, "conductivity_over_the_bulk's_if_all_states_had_one_lifetime": 0.692}, "[1-21]": {"in_quanta_of_2e2_over_h_per_nm_of_width": 13.9, "per_area_of_the_cross_section_per_fOhm_m2": 0.623, "the_bulk's_per_fOhm_m2": 0.74, "over_the_bulk's": 0.842, "quanta_with_the_chemical_potential_shifted_by_eV": {"-0.2": 13.9, "-0.1": 14.4, "+0.1": 14.0, "+0.2": 13.0}, "conductivity_over_the_bulk's_if_all_states_had_one_lifetime": 0.692}}, "density_of_states_at_the_chemical_potential_per_eV_and_atom_of_the_conductor": 0.401, "the_bulk's_density_of_states": 0.292, "work_function_eV": 4.53, "excess_energy_eV_per_atom": 0.158, "excess_energy_per_nominal_surface_J_m2": 1.21}, "PBEsol": {"lengths_scaled_by": 0.9993, "ballistic_conductance_along": {"[10-1]": {"in_quanta_of_2e2_over_h_per_nm_of_width": 13.7, "per_area_of_the_cross_section_per_fOhm_m2": 0.613, "the_bulk's_per_fOhm_m2": 0.717, "over_the_bulk's": 0.854, "quanta_with_the_chemical_potential_shifted_by_eV": {"-0.2": 13.7, "-0.1": 14.2, "+0.1": 13.7, "+0.2": 12.7}, "conductivity_over_the_bulk's_if_all_states_had_one_lifetime": 0.694}, "[1-21]": {"in_quanta_of_2e2_over_h_per_nm_of_width": 14.1, "per_area_of_the_cross_section_per_fOhm_m2": 0.629, "the_bulk's_per_fOhm_m2": 0.746, "over_the_bulk's": 0.843, "quanta_with_the_chemical_potential_shifted_by_eV": {"-0.2": 14.1, "-0.1": 14.6, "+0.1": 14.1, "+0.2": 13.1}, "conductivity_over_the_bulk's_if_all_states_had_one_lifetime": 0.694}}, "density_of_states_at_the_chemical_potential_per_eV_and_atom_of_the_conductor": 0.408, "the_bulk's_density_of_states": 0.302, "work_function_eV": 4.47, "excess_energy_eV_per_atom": 0.157, "excess_energy_per_nominal_surface_J_m2": 1.21}, "RPBE": {"lengths_scaled_by": 1.015, "ballistic_conductance_along": {"[10-1]": {"in_quanta_of_2e2_over_h_per_nm_of_width": 13.8, "per_area_of_the_cross_section_per_fOhm_m2": 0.608, "the_bulk's_per_fOhm_m2": 0.698, "over_the_bulk's": 0.871, "quanta_with_the_chemical_potential_shifted_by_eV": {"-0.2": 13.3, "-0.1": 14.1, "+0.1": 13.8, "+0.2": 12.8}, "conductivity_over_the_bulk's_if_all_states_had_one_lifetime": 0.689}, "[1-21]": {"in_quanta_of_2e2_over_h_per_nm_of_width": 14.2, "per_area_of_the_cross_section_per_fOhm_m2": 0.626, "the_bulk's_per_fOhm_m2": 0.728, "over_the_bulk's": 0.859, "quanta_with_the_chemical_potential_shifted_by_eV": {"-0.2": 13.6, "-0.1": 14.5, "+0.1": 14.2, "+0.2": 13.1}, "conductivity_over_the_bulk's_if_all_states_had_one_lifetime": 0.689}}, "density_of_states_at_the_chemical_potential_per_eV_and_atom_of_the_conductor": 0.432, "the_bulk's_density_of_states": 0.309, "work_function_eV": 4.3, "excess_energy_eV_per_atom": 0.126, "excess_energy_per_nominal_surface_J_m2": 0.94}, "PBEsol+SOC": {"lengths_scaled_by": 0.9993, "ballistic_conductance_along": {"[10-1]": {"in_quanta_of_2e2_over_h_per_nm_of_width": 11.6, "per_area_of_the_cross_section_per_fOhm_m2": 0.519, "the_bulk's_per_fOhm_m2": 0.666, "over_the_bulk's": 0.78, "quanta_with_the_chemical_potential_shifted_by_eV": {"-0.2": 12.5, "-0.1": 13.0, "+0.1": 11.7, "+0.2": 11.6}, "conductivity_over_the_bulk's_if_all_states_had_one_lifetime": 0.622}, "[1-21]": {"in_quanta_of_2e2_over_h_per_nm_of_width": 11.8, "per_area_of_the_cross_section_per_fOhm_m2": 0.528, "the_bulk's_per_fOhm_m2": 0.691, "over_the_bulk's": 0.764, "quanta_with_the_chemical_potential_shifted_by_eV": {"-0.2": 12.7, "-0.1": 13.1, "+0.1": 11.8, "+0.2": 11.7}, "conductivity_over_the_bulk's_if_all_states_had_one_lifetime": 0.622}}, "density_of_states_at_the_chemical_potential_per_eV_and_atom_of_the_conductor": 0.39, "the_bulk's_density_of_states": 0.302}}, "agreement_on_the_conductance_per_area": {"[10-1]": {"range_across_methods_as_percent_of_their_mean": 16, "it_is": "below the bulk's in every method"}, "[1-21]": {"range_across_methods_as_percent_of_their_mean": 17, "it_is": "below the bulk's in every method"}}, "inside_the_film": {"about": "In r²SCAN. The shares of the conductance along [10-1] weigh each state by its projections on the atoms' spheres, which favour d orbitals.", "layers": 15, "spacings_of_the_top_layers_in_the_bulk_and_here_A": [[0.867, 0.699], [0.867, 0.848], [1.733, 1.747]], "percent_of_the_conductance_by_layer_from_the_top": [["Al", 4.5], ["Au", 13.1], ["Al", 3.8], ["Al", 3.7], ["Au", 11.8], ["Al", 3.6], ["Al", 3.5], ["Au", 11.8], ["Al", 3.5], ["Al", 3.6], ["Au", 11.8], ["Al", 3.7], ["Al", 3.8], ["Au", 13.1], ["Al", 4.5]]}, "structure_in_r²SCAN": {"repeat_A": [[4.2457, 0.0, 0.0], [2.1228, 3.6769, 0.0]], "currents'_directions": {"[10-1]": [1.0, 0.0, 0.0], "[1-21]": [0.0, -1.0, 0.0]}, "atoms_A": [["Al", 0.0, 0.0, 7.659], ["Au", 4.246, 2.451, 8.358], ["Al", 2.123, 1.226, 9.206], ["Al", 4.246, 2.451, 10.953], ["Au", 2.123, 1.226, 11.842], ["Al", 0.0, 0.0, 12.684], ["Al", 2.123, 1.226, 14.442], ["Au", 0.0, 0.0, 15.3], ["Al", 4.246, 2.451, 16.158], ["Al", 0.0, 0.0, 17.916], ["Au", 4.246, 2.451, 18.758], ["Al", 2.123, 1.226, 19.647], ["Al", 4.246, 2.451, 21.394], ["Au", 2.123, 1.226, 22.242], ["Al", 0.0, 0.0, 22.941]]}, "run_times": ["r²SCAN relaxation of a bulk crystal, in VASP, 2 runs (3 atoms): 28 to 55 s each on 16 vCPUs (AMD EPYC, Intel Xeon).", "r²SCAN bands of a bulk crystal, in VASP (3 atoms): 250 s on 32 vCPUs (AMD EPYC).", "PBEsol relaxation of a bulk crystal, in VASP, 2 runs (3 atoms): 12 to 22 s each on 16 vCPUs (AMD EPYC, Intel Xeon).", "PBEsol bands of a bulk crystal, in VASP (3 atoms): 193 s on 32 vCPUs (AMD EPYC).", "RPBE relaxation of a bulk crystal, in VASP, 2 runs (3 atoms): 10 to 20 s each on 16 vCPUs (Intel Xeon).", "RPBE bands of a bulk crystal, in VASP (3 atoms): 157 s on 32 vCPUs (AMD EPYC).", "PBEsol bands with spin–orbit coupling of a bulk crystal, in VASP (3 atoms): 761 s on 32 vCPUs (Intel Xeon).", "PBEsol relaxation of a film, in VASP, 2 runs (15 atoms): 188 to 631 s each on 16 vCPUs (AMD EPYC, Intel Xeon).", "r²SCAN relaxation of a film, in VASP (15 atoms): 459 s on 16 vCPUs (Intel Xeon).", "r²SCAN single point of a film, in VASP, 2 runs (15 atoms): 481 to 532 s each on 16 vCPUs (AMD EPYC, Intel Xeon).", "r²SCAN bands of a film, in VASP (15 atoms): 4,323 s on 16 vCPUs (AMD EPYC).", "r²SCAN single point of a bulk crystal, in VASP (3 atoms): 123 s on 16 vCPUs (AMD EPYC).", "PBEsol bands of a film, in VASP (15 atoms): 2,034 s on 16 vCPUs (Intel Xeon).", "PBEsol single point of a bulk crystal, in VASP (3 atoms): 47 s on 16 vCPUs (Intel Xeon).", "RPBE bands of a film, in VASP (15 atoms): 2,608 s on 16 vCPUs (AMD EPYC).", "RPBE single point of a bulk crystal, in VASP (3 atoms): 59 s on 16 vCPUs (AMD EPYC).", "PBEsol bands with spin–orbit coupling of a film, in VASP (15 atoms): 7,762 s on 16 vCPUs (AMD EPYC)."]}